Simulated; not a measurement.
{"formula": "MnN", "space_group": "F-43m", "property": "magnetic ordering temperature, exchange couplings and magnons", "method": {"name": "r²SCAN linear response, with a classical Monte Carlo", "program": "The DFT code and UppASD 6.0.2"}, "notes": ["The spins are turned slightly, with all the electrons free to relax, and the energy is mapped on E = −Σ J e·e over pairs of unit vectors, so a positive J favours parallel spins.", "The model leaves out anisotropy, which can hold a collinear order against a small gain.", "The Curie–Weiss temperature is much rougher than an ordering temperature, and can have the wrong sign where couplings compete.", "A coupling's neighbours are the number of such pairs that an atom of its first site has, on average.", "The remaining notes are on the crystal's structure and ground state.", "r²SCAN can give a metal moments that are too large, or that the real one lacks, and can choose the wrong order."], "caution": "Some of these results are doubtful; see the notes after them.", "values": {"neel_temperature_K": null, "mean_field_temperature_K": null, "curie_weiss_temperature_K": 289, "model_keeps_the_order": false, "magnon_bandwidth_meV": null, "mean_spins_with_what_they_induce_μB": {"Mn": 3.17}, "chief_couplings": [{"pair": "Mn–Mn", "distance_Å": 3.14, "neighbours": 6, "spins": "parallel", "J_meV": -2.4}, {"pair": "Mn–Mn", "distance_Å": 3.14, "neighbours": 6, "spins": "opposed", "J_meV": 0.5}, {"pair": "Mn–Mn", "distance_Å": 4.44, "neighbours": 6, "spins": "opposed", "J_meV": 2.1}, {"pair": "Mn–Mn", "distance_Å": 5.44, "neighbours": 6, "spins": "parallel", "J_meV": 13.5}, {"pair": "Mn–Mn", "distance_Å": 5.44, "neighbours": 18, "spins": "67% opposed", "J_meV": -0.9}, {"pair": "Mn–Mn", "distance_Å": 6.28, "neighbours": 6, "spins": "parallel", "J_meV": -2.5}, {"pair": "Mn–Mn", "distance_Å": 6.28, "neighbours": 6, "spins": "parallel", "J_meV": -1.7}, {"pair": "Mn–Mn", "distance_Å": 7.03, "neighbours": 12, "spins": "opposed", "J_meV": 2.5}, {"pair": "Mn–Mn", "distance_Å": 7.03, "neighbours": 12, "spins": "parallel", "J_meV": -0.1}, {"pair": "Mn–Mn", "distance_Å": 7.7, "neighbours": 2, "spins": "opposed", "J_meV": 4.7}, {"pair": "Mn–Mn", "distance_Å": 7.7, "neighbours": 6, "spins": "opposed", "J_meV": 1.1}, {"pair": "Mn–Mn", "distance_Å": 8.31, "neighbours": 48, "spins": "half opposed", "J_meV": {"from": -1.1, "to": 1.0}}]}, "structure": {"cell": {"a": 4.443}, "sites": [["Mn", "4a", 0, 0, 0], ["N", "4c", 0.25, 0.25, 0.25]], "relaxed_in": "r²SCAN", "starting_structure": "a calculated one from the Materials Project"}, "ground_state": {"method": "r²SCAN", "program": "dft", "energy_above_hull_meV_per_atom": 149, "magnetic_order": "antiferromagnetic"}, "notes_on_the_results": {"notes": ["With all its spins parallel, the crystal lies 151 meV per spin above this order in r²SCAN, which is far more than in the model. So its spins don't follow the model, and none of these values can be relied on.", "In this calculation it is a metal.", "All of one atom's couplings add up to: Mn +7.15 meV. In such a sum each counts as positive where it favours this order. The model fades them out between 12 and 24 Å, and each sum is of the faded ones, though the chief couplings are given whole. Couplings that aren't listed change these sums markedly. Pairs that the crystal's symmetry relates have different couplings in this order, which no Heisenberg model on a rigid lattice would give. The couplings are therefore averaged, and then add up to: Mn −35.5 meV. In the model, parallel spins lie 55 meV per spin below this order, with the structure held.", "Cooled in UppASD, the model ends in another collinear order, 55 meV per spin below this order. In that state the Mn–Mn pairs at 5.44 Å that are opposed in this order have a mean cosine of +1.00, and the Mn–Mn pairs at 7.70 Å that are opposed in this order have a mean cosine of +1.00. That is for the averaged couplings. With those that were calculated, a small turn lowers this order's energy markedly, so a canted state or another order may lie lower.", "In a classical Monte Carlo (UppASD) the cooled state orders at 265 K, against 289 K in mean field. Since that state isn't the collinear order that was calculated, neither of its temperatures is given as a value. Couplings from small turns may not hold so far from the calculated order, so they suggest only that turning some spins would lower it.", "The response is on a k-mesh of 2,048 points, with a smearing of 0.1 eV.", "A metal's distant couplings converge slowly. In our test on 142 metals of up to 16 atoms, by the force theorem, a k-mesh 1.5 times as fine, with the couplings faded out by 36 Å, changed the mean-field temperature by a median 1%. It changed those stiffnesses and magnon speeds that we would give as values by a median 3%, and one in ten by over 14%, and it reversed the order's stability against small turns in 9 of the metals.", "The remaining notes are on the crystal's structure and ground state.", "The crystal lies 149 meV per atom above another structure of this formula, one from the Materials Project in space group Fm-3m.", "In its magnetic order, a distortion shifts atoms by up to 0.01 Å, which is averaged out in the structure that is given."]}, "run_times": {"this_property": ["r²SCAN single point (4 atoms, 432 k-points, spin-polarised, light settings): 5 s on 4 vCPUs (AMD EPYC).", "r²SCAN single point with exchange couplings (4 atoms, 2,048 k-points, spin-polarised): 15 min on 8 vCPUs (Intel Xeon).", "UppASD, classical Heisenberg Monte Carlo temperature scan with the model's ground state (2 spins and 2,658 couplings per cell, supercells of some thousands of spins): 12 min on 4 vCPUs (Intel Xeon).", "Together these used 2.8 vCPU-hours."]}}